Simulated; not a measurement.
{"formula": "AgAuF7", "space_group": "Pnma", "property": "orbital make-up of the electronic states", "method": {"name": "r²SCAN, with Löwdin's projections of the states", "program": "our DFT code", "known_error": "In our tests on 61 crystals, our DFT code and VASP agreed within 0.05 eV on a centre and 1 point on a share nine times in ten, but another choice of orbitals often changes a share by 10 to 60% of itself, and typically moves a centre by 0.1 eV, or by 0.3 for an early metal's d and 0.7 for a metal's p."}, "notes": ["Our DFT code projects the states on free atoms' orbitals, made orthogonal by Löwdin's method, and our own script averages over energy, so counts and shares are approximate.", "A shell's centre is the mean energy of the middle 80% of its filled states, over all its element's atoms, and its marks are the means around their 10% and 90% points. Its count includes its share of the bonds, so a formally empty shell has one too.", "What a shell has below the lowest energy that is counted, as in the 2s bands of N, O and F, is left out, so its count can be short.", "Energies are from the valence-band top, and states are counted down to −12 eV. A shell may have gaps between its marks, so its centre is a mean and needn't be a level. Weight in a distant band can pull a mark far out, and the centre too.", "The shares of the highest filled and the lowest empty state are means over any states that are degenerate with them. Those within 0.3 eV can differ, since a flatter band nearby can outweigh that state.", "The rest of the states lies in shells that aren't named, such as most elements' outer s, or in no orbital, as between the atoms. Most metals' empty p shells aren't projected on, so their neighbours' counts and shares take in part of that weight.", "These states are calculated without spin–orbit coupling, which would split Au 5d.", "The remaining notes are on the crystal's structure and ground state.", "r²SCAN can choose the wrong magnetic order, or give one to a crystal that really has none."], "caution": "The crystal's structure or ground state is in some doubt; see the notes after the results.", "structure": {"cell": {"a": 7.697, "b": 7.164, "c": 10.118}, "sites": [["Ag", "4c", 0.136, 0.25, 0.2417], ["Au", "4c", 0.3078, 0.25, 0.556], ["F", "4c", 0.0371, 0.25, 0.0236], ["F", "4c", 0.0845, 0.25, 0.6331], ["F", "4c", 0.3895, 0.25, 0.1892], ["F", "8d", 0.1179, 0.5648, 0.1804], ["F", "8d", 0.2322, 0.0691, 0.4286]], "relaxed_in": "r²SCAN", "starting_structure": "a calculated one from the Materials Project"}, "values": {"filled_shells": {"Ag 4d": {"electrons_per_atom": 9.3, "centre_eV": -2.02, "lower_mark_eV": -4.4, "upper_mark_eV": -0.5}, "Au 5d": {"electrons_per_atom": 7.9, "centre_eV": -5.59, "lower_mark_eV": -7.3, "upper_mark_eV": -1.0}, "F 2p": {"electrons_per_atom": 5.5, "centre_eV": -2.82, "lower_mark_eV": -5.9, "upper_mark_eV": -0.9}}, "shares_within_0.3_eV_of_the_valence_band_top_percent": {"F 2p": 49, "Ag 4d": 46, "Au 5d": 3, "the rest": 3}, "shares_within_0.3_eV_of_the_conduction_band_bottom_percent": {"Ag 4d": 50, "F 2p": 37, "Au 5d": 7, "the rest": 6}, "shares_of_the_highest_filled_state_percent": {"F 2p": 49, "Ag 4d": 44, "Au 5d": 4, "the rest": 3}, "shares_of_the_lowest_empty_state_percent": {"Ag 4d": 53, "F 2p": 36, "Au 5d": 6, "the rest": 5}}, "ground_state": {"method": "r²SCAN", "program": "our DFT code", "energy_above_hull_meV_per_atom": 0, "magnetic_order": "antiferromagnetic"}, "notes_on_the_results": {"notes": ["The remaining notes are on the crystal's structure and ground state.", "Without a U, the gap in r²SCAN of a compound with moments on an open d shell can be several times too narrow."]}, "run_times": {"this_property": ["Our DFT code, r²SCAN single point with density of states (36 atoms, 48 k-points, 384-point k-mesh for the density of states, spin-polarised): 3.8 min on 16 vCPUs (AMD EPYC)."]}}